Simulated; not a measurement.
{"formula": "YScAs", "space_group": "I4/mmm", "property": "plasma frequency and Fermi velocity", "method": {"name": "r²SCAN", "program": "The DFT code and BoltzTraP2 26.3.1", "known_error": "In our tests on 28 metals, its plasma frequencies missed the measured ones by 13% in the median and were mostly too high, most of all in the magnets Fe and FeSn, at 1.7 and 2.6 times the measured."}, "notes": ["BoltzTraP2 interpolated the bands from 161 irreducible k-points. The sums over the Fermi surface are at 300 K, without spin–orbit coupling. The plasma frequency is Drude's, unscreened. All electrons are taken to have one mean free path λ, which isn't calculated. Correlations that make electrons heavier are left out.", "These are the figures of the magnetic order that is given, and can change much with that order.", "The remaining notes are on the crystal's structure and ground state.", "r²SCAN can give a metal moments that are too large, or that the real one lacks, and can choose the wrong order."], "caution": "The crystal's structure or ground state is in some doubt; see the notes after the results.", "structure": {"cell": {"a": 4.133, "c": 15.734}, "sites": [["Y", "4e", 0, 0, 0.1784], ["Sc", "4c", 0, 0.5, 0], ["As", "4e", 0, 0, 0.3711]], "relaxed_in": "r²SCAN", "starting_structure": "a calculated one from the Alexandria database"}, "values": {"plasma_frequency_eV": 2.88, "rms_fermi_velocity_1e5_m_per_s": 2.87, "resistivity_times_mean_free_path_1e-16_ohm_m2": 18.8, "lowest_plasma_frequency_eV": 2.15, "highest_plasma_frequency_eV": 3.18, "resistivity_times_mean_free_path_along_best_axis_1e-16_ohm_m2": 15.6, "resistivity_times_mean_free_path_along_worst_axis_1e-16_ohm_m2": 32.4, "spin_polarisation_of_current_percent": 29}, "ground_state": {"method": "r²SCAN", "program": "dft", "energy_above_hull_meV_per_atom": 47, "magnetic_order": "ferromagnetic"}, "notes_on_the_results": {"notes": ["The plasma frequency is 3.18 eV in the ab plane and 2.15 along c, with a root mean square of 2.88.", "The resistivity times λ is 15.6 × 10⁻¹⁶ Ω m² in the ab plane and 32.4 along c, with a harmonic mean of 18.8.", "The mean plasma frequency is 2.31 eV for the majority spin and 1.72 eV for the minority spin, which add in squares. In these sums the two spins have 0.37 and 0.49 states per eV and atom, with root-mean-square velocities of 3.53 and 2.26 × 10⁵ m/s. With one relaxation time, the current's spin polarisation is 29%, in favour of the majority spin.", "The remaining notes are on the crystal's structure and ground state.", "Another structure of this formula, one from Alexandria in space group P4/nmm, lies 19 meV per atom below the crystal."]}, "run_times": {"this_property": ["r²SCAN single point with band energies, 3 runs (6 atoms, 784 k-points, spin-polarised): from 13 s (bands at 60 k-points) to 19 s (bands at 320 k-points) on 16 vCPUs (AMD EPYC), summing to 47 s.", "BoltzTraP2, band interpolation and Boltzmann transport, 2 runs (6 atoms, 9 bands): 3 s (60 irreducible k-points) and 3 s (161 irreducible k-points) on 4 vCPUs (AMD EPYC).", "Together these used 13 vCPU-minutes."]}}